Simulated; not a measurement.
{"formula": "Bi2Se2Cl7", "space_group": "P4/n", "property": "band gap under pressure", "method": {"name": "r²SCAN+rVV10, from cells of slightly less and more volume with the shape and atoms relaxed, at 0 K", "program": "dft", "known_error": "In our tests of r²SCAN on nine mostly stiff crystals without moments, the gap's dE/d ln V was on average 1.0 eV from the measured one and its dE/dP 7 meV per GPa, though a soft crystal's error per GPa can be many times that."}, "notes": ["Its molecules, chains or layers are only weakly bound to one another, so the modulus, and any slope per GPa, is rough.", "The slopes leave out spin–orbit coupling, which can change them."], "caution": "Some of these results are doubtful; see the notes after them.", "structure": {"origin_choice": 2, "cell": {"a": 10.79, "c": 9.847}, "sites": [["Bi", "8g", 0.0195, 0.6435, 0.1546], ["Se", "8g", 0.1191, 0.3263, 0.4124], ["Cl", "2a", 0.25, 0.75, 0], ["Cl", "2c", 0.25, 0.25, 0.8068], ["Cl", "8g", 0.0234, 0.8837, 0.2806], ["Cl", "8g", 0.0521, 0.1433, 0.0648], ["Cl", "8g", 0.1114, 0.8469, 0.6302]], "relaxed_in": "r²SCAN+rVV10", "starting_structure": "a calculated one from the Materials Project"}, "values": {"gap_slope_with_pressure_meV_per_GPa": null, "gap_slope_with_log_volume_eV": null, "least_direct_gap_slope_with_log_volume_eV": null, "hydrostatic_bulk_modulus_GPa": 24.7}, "ground_state": {"method": "r²SCAN+rVV10", "program": "dft", "energy_above_hull_meV_per_atom": 0, "band_gap_eV": 1.65, "band_gap_with_spin_orbit_eV": 1.62, "magnetic_order": "none"}, "notes_on_the_results": {"notes": ["With 2% less and more volume (steps of 0.02 in ln V), and the shape and atoms relaxed, the pressure changes by +0.54 and −0.45 GPa, which is a bulk modulus of 24.7 GPa. Each 1% of volume changes a by 0.24% and c by 0.52%.", "The r²SCAN+rVV10 gap changes by +25 meV when squeezed and by −33 meV when stretched. Those make no single slope. The squeezed side alone gives a dE/d ln V of −1.23 eV and the stretched side −1.66, and neither counts as a result.", "The least direct gap changes by +27 meV when squeezed and by −41 meV when stretched. Those make no single slope. The squeezed side alone gives a dE/d ln V of −1.33 eV and the stretched side −2.03, and neither counts as a result.", "Its elastic constants didn't settle whether the structure is mechanically stable, and these results are for it with its symmetry kept.", "The remaining notes are on the crystal's structure and ground state.", "Spin–orbit coupling narrows the gap in r²SCAN+rVV10 little, if at all. In our tests on such compounds of Pb, Bi or Po, that gap was typically 20 to 30% narrower than HSE06's, which may itself be too wide."]}, "run_times": {"this_property": ["r²SCAN+rVV10 relaxation in a fixed cell, 5 runs (44 atoms, 36 k-points): from 46 s (1 step) to 2.0 min (6 steps) on 16 vCPUs (Intel Xeon), summing to 6.4 min.", "r²SCAN+rVV10 single point with band energies, 3 runs (44 atoms, 3×3×3 k-mesh, bands at 45 k-points): 22 to 82 s each on 16 vCPUs, summing to 2.7 min.", "Together these used 2.4 vCPU-hours."]}}